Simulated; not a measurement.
{"formula": "Cr2S2ICl", "space_group": "Pmm2", "property": "magnetocrystalline anisotropy and orbital moments", "method": {"name": "r²SCAN with spin–orbit coupling, in the projected form, by second variation", "program": "dft", "known_error": "On insulators with first-row d³ or high-spin d⁵ ions in our tests, it missed the measured anisotropy by up to 0.35 meV per magnetic atom. On eight of those in the DFT code, second variation missed by up to 0.13 meV, which was half of that crystal's measured value, and gave the wrong sign for one with a tiny anisotropy. r²SCAN has no unique form for spins that can tilt. On 60 random magnets with small cells, in the DFT code but with older PAW data and coarser k-meshes, the spin–orbit part in its multicollinear form, which we trust less, differed from the projected form's by a median of 21%, and had the other sign for 6. In the projected form, second variation came within 10% of self-consistent runs for 56 of the 58 of those that had both."}, "notes": ["These values belong to the calculated collinear order, which may well not be the real one, and another order would have others.", "The anisotropy field is 2K/M, the magnetic hardness is √(K/μ₀M²), and the bound on the energy product is for a coercivity as large as that field.", "The anisotropy is for 0 K, and includes the dipolar energy. We haven't tested the orbital moments against measurements.", "An element's sites are numbered as they come in the structure.", "The remaining notes are on the crystal's structure and ground state.", "Without a U, the gap in r²SCAN+rVV10 of a compound with moments on an open d shell can be several times too narrow.", "With spin–orbit coupling a gap in r²SCAN+rVV10 is usually too narrow, so it needn't be nearer the real one than the gap without.", "r²SCAN+rVV10 can choose the wrong magnetic order, or give one to a crystal that really has none."], "caution": "The crystal's structure or ground state is in some doubt; see the notes after the results.", "values": {"anisotropy_constant_MJ_per_m3": 0.25, "anisotropy_energy_meV_per_magnetic_atom": 0.11, "easy_axis": "a", "hard_axis": "b", "direction_is_clear_of_the_known_error": false, "anisotropy_field_T": 1.2, "magnetic_hardness_parameter": 1.09, "bound_on_the_energy_product_kJ_per_m3": 52, "spin_magnetisation_T": 0.51, "orbital_moments_μB": {"spins along a": {"Cr1": -0.019, "Cr2": 0.007, "I": 0.01}, "spins along c": {"Cr1": -0.02, "Cr2": 0.009, "I": 0.008}}}, "structure": {"cell": {"a": 3.562, "b": 4.737, "c": 8.099}, "sites": [["Cr", "1a", 0, 0, 0], ["Cr", "1d", 0.5, 0.5, 0.2487], ["S", "1b", 0, 0.5, 0.0509], ["S", "1c", 0.5, 0, 0.1986], ["I", "1b", 0, 0.5, 0.496], ["Cl", "1c", 0.5, 0, 0.8025]], "relaxed_in": "r²SCAN+rVV10", "starting_structure": "a calculated one, made by putting other elements into a structure from the Materials Project or the Crystallography Open Database and relaxing it with the learned potential PET-OMat"}, "ground_state": {"method": "r²SCAN+rVV10", "program": "dft", "energy_above_hull_meV_per_atom": 16, "magnetic_order": "ferromagnetic", "kind_of_order_is_decided_in_this_method": false}, "notes_on_the_results": {"notes": ["Spin–orbit coupling is added to the collinear state by second variation. In r²SCAN the spin moments within atomic spheres are Cr1 2.80, Cr2 2.76, S1 −0.09, S2 −0.12 μB. Without spin–orbit coupling, and on a rough k-mesh, the gap is about 0.9 eV.", "The easiest direction comes out as a. Spins along c cost 0.106 meV per magnetic atom more, and along b, the hardest, 0.202. The barrier between the first two is K = 0.249 MJ/m³, to within about 0.007 from the k-points and their smearing. In our tests on insulators semilocal functionals have missed by as much as this K, so which direction is easiest is in some doubt.", "In meV per magnetic atom, the energy along c less that along a is made of +0.074 from spin–orbit coupling in second variation and +0.033 from the dipolar fields between the atoms (without a sample's shape). Half the change in each element's spin–orbit energy is Cr +0.016, S +0.002, I +0.055, Cl −0.001. That splits what two elements cause together equally between them, and would add up to the first part if second order were exact.", "Orbital moments are means over a site's atoms, projected on orthogonalised (Löwdin) atomic orbitals, in second variation, and positive where parallel to the atom's spin.", "The dipolar part is summed over the spin density of the run without spin–orbit coupling. It leaves out each atom's field on itself, taking an atom to be all the points that lie nearest to it. With touching spheres as the atoms, it would be +0.031 meV per magnetic atom, in place of +0.033.", "In its projected form, r²SCAN sees the spin density only along the direction that is being tested, so a tilt of the spins away from that direction has no exchange field.", "The finest k-mesh has 960 points, with a smearing of 0.05 eV. The directions are compared by their free energies at that smearing. The PAW data and the cutoff, of 528 eV, are the defaults of the DFT code.", "The remaining notes are on the crystal's structure and ground state.", "The magnetic order is undecided, since the lowest states are too close to rank with confidence."]}, "run_times": {"this_property": ["r²SCAN single point (6 atoms, 120 k-points, spin-polarised): 17 s on 4 vCPUs (Intel Xeon).", "NumPy and SciPy, dipolar sum over the spin density: 5 s on 4 vCPUs (Intel Xeon).", "r²SCAN single point with force-theorem magnetic anisotropy, continued from the converged state (6 atoms, 120 k-points, 960-point k-mesh for the non-self-consistent bands, spin-polarised): 1.8 min on 4 vCPUs (Intel Xeon).", "Together these used 8.7 vCPU-minutes."]}}